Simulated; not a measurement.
{"property": "core-level binding energies and their shifts (XPS)", "surface": "hydroxylated α-Al₂O₃(0001), with 15.3 bridging OH per nm²", "species": "What this step leaves on the surface.", "step": "Later ligand exchange, on hydroxylated α-Al₂O₃(0001), with 15.3 bridging OH per nm²: first BCl₃ binds at O–H and loses Cl as HCl; then the grafted group loses Cl as HCl to another O–H; and in this step the grafted group loses Cl as HCl to another O–H", "equation": "O–H* + (O)₂BCl* → (O)₃B* + HCl", "notation": "A star marks what is bound to the surface. The atoms before a grafted atom count the surface's hydrogens that its ligands have taken, and it may be bonded to more.", "molecules": ["BCl₃, boron trichloride", "HCl, hydrogen chloride"], "structure_from": "r²SCAN+rVV10 in our DFT code relaxed it, after a search with a learned potential. In that functional the step's energy is +0.39 eV, where a negative one is downhill. That doesn't show that the step occurs, and the product may have lower forms.", "series": ["Core levels after a step on several surfaces: first BCl₃ binds at X–H and loses Cl as HCl; then the grafted group loses Cl as HCl to another X–H; and in this step the grafted group loses Cl as HCl to another X–H, changing the surface", "Core levels after a step on hydroxylated α-Al₂O₃(0001), with 15.3 bridging OH per nm²: first MCl₃ binds at O–H and loses Cl as HCl; then the grafted group loses Cl as HCl to another O–H; and in this step the grafted group loses Cl as HCl to another O–H, changing the central atom M", "Core levels after a step on hydroxylated α-Al₂O₃(0001), with 15.3 bridging OH per nm²: BCl₃ loses one Cl after another, the first as it arrives from the gas, changing the number of ligands already lost"], "slab": "The slab was cut from the bulk crystal, with 4 Al–O₃–Al layers, of which the lowest is held. Each outer Al was replaced by three H. Its back is bare and relaxed. Here its cell has 49 Al, 84 O, 18 H and B in all, on 1.37 nm², which makes 0.73 of the added species per nm².", "definition": "A binding energy is the energy that takes one electron out of that atom's core shell, with the other electrons relaxed and the nuclei held, as in the main line of an X-ray photoelectron spectrum (XPS). It counts from the clean face's vacuum level, with the substrate's own lines held where they are on the clean face, as spectra are aligned in practice. A measured spectrum counts from the sample's Fermi level, and so lies several eV lower, so it's the distances between the lines here, the substrate's included, that compare with one. A shift is this line less the other, so that a positive one is a higher binding energy. Its initial-state part is the change in the depth of the shell's Kohn–Sham level without a hole, and its final-state part is the rest, which is negative where the hole is better screened. Satellites, multiplets and vibrations are left out.", "method": "Plane-wave PAW DFT in VASP 6.6.1, in r²SCAN, HSE06 and PBEsol, all on that one structure, with a cutoff of 450 eV, real-space projectors, Gaussian smearing of 0.05 eV, the Γ point, and the Coulomb kernel cut off across the vacuum. The PAW files are Al_GW, O, H and B. Each energy is the difference of two self-consistent total energies, with and without the hole (ΔSCF). The hole is spherical and has no spin, and the rest of the core is frozen. The runs have no spin. The electron leaves the slab. Our own classical correction turns the thin slab, with a hole in every cell, into a thick solid with one hole. It treats the hole as a charge in a layered dielectric (after Komsa and Pasquarello, Phys. Rev. Lett. 110, 095505, 2013), whose permittivity is the slab's own answer to a field in r²SCAN. With a hole the bands' fillings are held, with few or no empty bands, so VASP's warnings of too few bands and of their order are expected. The energy is minimised until a step gains under 3 meV, or for at most 16 steps (twice, if those still gain over 30), in PBEsol from the ground state's orbitals, and then in each other functional from the last one's. That aims at the state which grows out of the ground state, though where the hole pulls an empty level down, electrons can drift into it. Charges are Bader's, from critic2, and count the hole's own. They're only a rough guide to a shift, since a hole makes its atom's basin swell, and the border between two atoms of one element moves easily. So a species' gain of Bader electrons overstates what the hole draws from the slab, most of all where its atom is bonded to the surface. A bond here is a distance within about 0.4 Å of the sum of two covalent radii.", "scale": "The calculation gives only differences, so each functional is made to match one measured line of each element, which no shift depends on: B 1s at 199.98 eV in BCl3 gas (as given by Beach, 1985); O 1s at 539.9 eV in H2O gas (as given by Ozaki et al., 2016); Al 2p3/2 at 72.7 eV from the Fermi level in aluminium (as given by Preobrajenski et al., 2021), with HSE06 made to match r²SCAN on AlCl3 gas instead. ", "known_errors": "Our lab check was on OH, water and small molecules on oxides, half of them on TiO₂. r²SCAN missed 14 measured shifts between two lines of one element in one sample by 0.30 eV on average, or 11% of their mean size (HSE06 by 0.31 eV and PBEsol by 0.29 eV), and by 1.1 at most, and had the right sign in 14 of the 14 of 0.2 eV or more. It missed 4 distances between lines of unlike elements by 0.34 eV on average, or 0.16% (HSE06 by 0.26 eV and PBEsol by 0.53 eV), and by 0.5 at most. That met our own marks. It had no case like this one, with such a species on this sort of substrate, so these values' errors may be larger. The scale of Al is set in a metallic crystal, and carries over to other materials less well. On such scales r²SCAN's binding energies of gases were off from measurements by -0.1 to +0.1 eV for Sn, -1.2 to -0.3 eV for Ti, -1.1 to -0.3 eV for Cr, +0.3 to +0.4 eV for Fe and +0.2 to +0.9 eV for Co (at most 0.3%), and no other element was tested. A distance between such a line and another element's has that error too, and shifts between like compounds should be surer. On the molecules by which we chose the PAW files, r²SCAN's shifts differed on average from those of all-electron PySCF, whose whole core relaxes, by 0.10 eV for B (3%; 5 molecules; 0.12 eV in the final-state part alone), 0.03 eV for O (2%; 8 molecules; 0.05 eV in the final-state part alone) and 0.15 eV for Al (6%; 6 molecules; 0.09 eV in the final-state part alone). In tests on a few insulators and semiconductors, a line moved by 0.03 eV on average and 0.16 at most with the holes twice as far apart, at the same coverage (21 holes, in PBEsol); by 0.03 eV on average and 0.10 at most with a thicker slab (9 holes, in PBEsol); by 0.01 eV on average and 0.08 at most with a finer k-mesh (15 holes, in PBEsol); by 0.03 eV on average and 0.13 at most with a cutoff of 600 eV and exact projectors (9 holes, in r²SCAN). Between our thin slabs of one compound, the distance of the substrate's own lines from each other varies by up to about 0.4 eV (0.7 in SrTiO₃). No shift of a surface species from a free molecule was checked against measurements, and such a one also has the error of the face's vacuum level. The lines are for this coverage, and include the field of the species in the other cells. In three PBEsol tests outside metals, a quarter of the coverage moved a line by 0.14 to 0.37 eV, or 14 to 27% of the species' change to the vacuum level. A line also depends on its structure: bonds 0.02 Å shorter moved one molecule's Hf 4f by 0.22 eV.", "substrate": {"about": "Its own lines are of a hole on one atom near the clean slab's middle, which is only 4 Å under its outermost atoms, moved by their initial-state shifts to the mean of that element's atoms there.", "binding_energy_eV": {"Al 2p3/2": {"r²SCAN": 77.52, "HSE06": 77.42, "PBEsol": 77.28}, "O 1s": {"r²SCAN": 534.24, "HSE06": 534.16, "PBEsol": 534.34}}, "standard_deviation_of_those_atoms'_levels_in_r²SCAN_eV": {"Al": 0.13, "O": 0.04}, "electronic_permittivity_in_the_slab's_middle_in_r²SCAN": 3.1, "change_of_the_vacuum_level_from_the_clean_face's_in_r²SCAN_eV": 0.29}, "lines": [{"line": "B 1s", "atom": "B1", "which_is": "B, bonded to 3 O of the surface", "atoms_like_it_with_itself": 1, "bond_lengths_ang": {"surface O": [1.39, 1.39, 1.4]}, "height_over_the_clean_face's_outermost_heavy_atom_ang": -0.1, "binding_energy_eV": {"r²SCAN": 196.24, "HSE06": 196.13, "PBEsol": 196.21}, "shifts": [{"from": "free BCl3's B bonded to 3 Cl", "eV": {"r²SCAN": -3.74, "HSE06": -3.85, "PBEsol": -3.77}, "initial-state_part_in_r²SCAN_eV": -3.42, "final-state_part_in_r²SCAN_eV": -0.32}], "in_r²SCAN": {"bader_charge_without_and_with_the_hole_e": [2.35, 2.04], "species'_gain_of_bader_electrons_with_the_hole": 1.31, "correction_for_the_hole's_images_already_included_eV": 2.12}}, {"line": "O 1s", "atom": "O2", "which_is": "surface O bonded to 2 Al, and to B of the species", "atoms_like_it_with_itself": 3, "bond_lengths_ang": {"Al": [1.86, 2.02], "species B": [1.39]}, "height_over_the_clean_face's_outermost_heavy_atom_ang": -0.1, "binding_energy_eV": {"r²SCAN": 535.2, "HSE06": 535.13, "PBEsol": 535.27}, "shifts": [{"from": "the substrate's own line", "eV": {"r²SCAN": 0.96, "HSE06": 0.97, "PBEsol": 0.93}, "initial-state_part_in_r²SCAN_eV": 0.46, "final-state_part_in_r²SCAN_eV": 0.5}], "in_r²SCAN": {"bader_charge_without_and_with_the_hole_e": [-1.64, -0.93], "range_of_the_like_atoms'_initial-state_shifts_from_this_one_eV": [0.0, 0.12], "correction_for_the_hole's_images_already_included_eV": 2.12}}], "agreement_of_the_functionals": {"shifts_whose_sign_they_agree_on": 2, "shifts_whose_sign_they_disagree_on": 0, "their_mean_span": "0.08 eV, or 3% of the shifts' mean size"}, "clean_face's_top_atoms'_binding_energies_in_r²SCAN_eV": ["O bonded to H and 2 Al, 0.0 Å deep: 535.89", "O bonded to 4 Al, 2.2 Å deep: 534.48"], "structure": {"about": "In Å, with z along the outward normal. The atoms with lines are numbered, and the rest of the species and the slab's nearest atoms follow.", "cell_ang": [[12.576, 0.0, 0.0], [-6.288, 10.891, 0.0], [0.0, 0.0, 18.0]], "atoms": ["B1 0.00 0.00 0.00", "O2 1.30 -0.49 -0.03", "O -0.23 1.37 -0.04", "O -1.08 -0.89 -0.01", "Al 2.64 0.51 -0.83", "Al 1.77 -2.08 -1.18", "H 0.85 -2.66 0.88", "O 1.31 1.01 -2.15", "O 0.63 -3.03 0.03", "O 0.22 -1.65 -2.15", "O 2.95 -0.93 -2.07", "O -1.54 0.62 -2.15", "O 2.28 2.04 0.05", "O 3.12 -2.57 0.06", "H -2.53 0.70 0.89", "Al -0.90 -2.56 -0.83", "Al -1.77 2.06 -0.83", "O 4.17 0.03 0.02", "H 3.85 -1.93 0.12", "Al 0.92 2.56 -1.18", "Al -2.68 -0.50 -1.19", "Al 0.00 -0.01 -3.00", "O -2.92 0.95 0.05", "H 4.29 0.27 0.94", "H 3.04 2.65 0.07"]}, "run_times": ["the ground state of a slab in VASP, in PBEsol and then r²SCAN and then HSE06, with its answer to a field (152 atoms): 1,098 s on 16 vCPUs (Intel Xeon).", "a core hole of a slab in VASP, in PBEsol and then r²SCAN and then HSE06, 2 runs (152 atoms): 964 to 1,044 s each on 16 vCPUs (AMD EPYC)."]}